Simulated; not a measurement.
{"formula": "K2MgO2", "space_group": "Ibam", "property": "band gap", "method": {"name": "HSE06, without phonons or spin–orbit coupling, but for the values that name the coupling", "program": "dft", "known_error": "In our tests on four oxides of alkali or alkaline-earth metals to which it gave over 4 eV, HSE06 was 1.0 to 1.7 eV narrower than the measured band gap."}, "notes": ["Coordinates of k are in the reciprocal axes of the conventional cell.", "In hindsight, the tests on four oxides probably overstate HSE06's error by about a fifth, since for Li₂O and CaO they set its indirect gap against a measured one that is probably direct. With its direct gaps for those two, HSE06 is about 0.8 to 1.35 eV too narrow."], "values": {"band_gap_eV": 4.25, "gap_type": "indirect", "valence_top_at": "zone-boundary point k = (0, 1, 0)", "conduction_bottom_at": "Γ", "least_direct_gap_eV": 4.62, "least_direct_gap_at": "Γ", "band_gap_with_spin_orbit_eV": 4.25}, "structure": {"cell": {"a": 5.972, "b": 10.416, "c": 5.413}, "sites": [["K", "8j", 0.1266, 0.3454, 0], ["Mg", "4a", 0, 0, 0.25], ["O", "8j", 0.1807, 0.0946, 0]], "relaxed_in": "r²SCAN", "starting_structure": "a calculated one from the Materials Project"}, "ground_state": {"method": "r²SCAN", "program": "dft", "energy_above_hull_meV_per_atom": 11, "band_gap_eV": 3.4, "magnetic_order": "none"}, "notes_on_the_results": {"notes": ["Spin–orbit coupling doesn't change the gap in r²SCAN on this structure, and so is taken not to change HSE06's.", "The remaining notes are on the crystal's structure and ground state.", "The crystal's relaxation began in space group Pbcn with 20 atoms in the primitive cell, and ended within 0.03 Å of the higher symmetry of space group Ibam."]}, "run_times": {"this_property": ["HSE06 single point with band energies (10 atoms, 32 k-points, bands at 3 k-points): 8 s on 16 vCPUs (AMD EPYC).", "r²SCAN+SOC single point with band energies (10 atoms, 72 k-points, with a search for the band edges over many further k-points): 10 s on 16 vCPUs (Intel Xeon).", "Together these used 4.8 vCPU-minutes.", "Of these, the runs added for a study of the band edges with spin–orbit coupling (methods run: r²SCAN+SOC) used 2.7 vCPU-minutes.", "A calculation may also rest on runs that weren't added for it."]}}